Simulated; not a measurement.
{"material": "ZrZn on CdS(10-10)", "family": "metallic compounds on III–V and II–VI semiconductors", "design": {"semiconductor": "CdS", "face": "(10-10)", "contact": "ZrZn"}, "name": "ZrZn on CdS(10-10)", "semiconductor": "CdS", "semiconductor_face": "(10-10)", "contact": "ZrZn", "contact_structure": "relaxed from COD 1540230", "contact_space_group": "Pm-3m", "spin": "none, so any magnetic order is left out", "terminating_element": null, "segregated_element": null, "method": "Periodic cells of alternating semiconductor and contact, each with two interfaces and its own orientation of the contact, which takes the strain. The learned potential PET-MAD chose each cell's endings and arrangement. Our DFT code then relaxed all but the semiconductor's middle in r²SCAN (PAW, 480 eV). A barrier joins r²SCAN's Fermi level to the bulk's HSE06 band edges through the electrostatic potential in that middle, with spin–orbit coupling in the valence edge. It and the interface energy are means of the cell's two interfaces. The interface energy is against the bulk semiconductor and the strained contact, whose strain energy is the learned potential's, at the chemical potentials given, which are in the middle of any range that is left free, and against the pure element for any added atoms. That with no reservoir has each cell at the potentials that favour it least, of those that the two crystals allow. A relaxation has settled once its forces are under 0.12 eV/Å and the next step promises under 0.03 eV, or once they are under 0.35 eV/Å and two steps have gained under 0.03 eV.", "check_against_measurements": {"summary": "This method failed its comparison with measurements on such contacts. Against 47 published barriers of cleanly laid contacts on III–V crystals, nearly all pure metals and two on an antimony-covered face, it was 0.30 eV off (root mean square), and 0.19 eV too low on average. The difference between two contacts on one crystal was 0.22 eV off, which is worse than the 0.17 eV of predicting none, though the difference between two semiconductors under one metal did beat that. These compounds, the ordered alloys and interface energies are unchecked. So these values are this method's, and aren't known to be a real contact's.", "properties": {}}, "notes": ["every interface is clean and at 0 K; the search lets the outer 3 to 4 Å of each crystal mix, which for a reactive metal can take up most or all of the contact, as that may be only 11 Å thick", "the search is short and can miss the lowest arrangement, and the barriers have no image lowering or band bending", "the k-mesh is shifted to leave out the zone's centre, so states at a band's very edge aren't sampled; a negative barrier means that the Fermi level lies in the band, and its size is rough", "VASP supplied the band edges' small steps from the k-mesh to the true extrema, and the spin–orbit shift", "the comparison with measurements above has no II–VI crystal; in a separate one, electron barriers on ZnS, ZnTe and CdTe were nearly 0.4 eV too low"], "caution": "Some of these results are doubtful; see the notes after them.", "electron_barrier_eV": 0.16, "hole_barrier_eV": 2.0, "hse06_band_gap_eV": 2.16, "interface_energy_J_per_m2": -0.83, "interface_energy_with_no_reservoir_J_per_m2": -0.08, "values_are": "means over the cells", "cells_without_a_result": 0, "barrier_standard_error_eV": 0.1, "barrier_standard_error_is": "from the difference between a cell's two interfaces", "chemical_potentials_against_the_elements_eV": {"Cd": -0.81, "S": -0.81, "Zr": -0.33, "Zn": -0.33}, "cells": [{"contact_face": "(111)", "contact_strains_percent": [2.5, -3.9], "area_angstrom2": 56.5, "formula": "Cd21S28Zn18Zr21", "electron_barrier_eV": 0.18, "hole_barrier_eV": 1.99, "interface_energy_J_per_m2": -0.92, "rough_electron_barriers_at_the_semiconductors_upper_and_lower_faces_from_the_field_in_its_middle_eV": [0.42, -0.07], "depth_of_the_deepest_atom_whose_bonding_differs_from_the_bulks_angstrom": 3.9, "k_mesh": [4, 4, 1], "largest_force_eV_per_angstrom": 0.094, "relaxation_settled": true, "thickest_mixed_layer_angstrom": 0.0, "contact_atoms": 39, "contact_atoms_over_3.6_angstrom_from_the_semiconductors": 21, "structure_from_the_learned_potential": {"lattice_angstrom": [[4.17, 6.778, 0.0], [-4.17, 6.778, 0.0], [2.626, -0.114, 33.705]], "species": ["Zn", "Zn", "Zn", "Zr", "Zr", "Zr", "Zn", "Zn", "Zn", "Zr", "Zr", "Zr", "S", "S", "S", "S", "S", "S", "Cd", "Cd", "Cd", "S", "Cd", "S", "Cd", "S", "Cd", "S", "Cd", "S", "Cd", "S", "Cd", "S", "Cd", "S", "Cd", "S", "Cd", "S", "Cd", "S", "Cd", "S", "Cd", "S", "Cd", "S", "Cd", "S", "Cd", "S", "Cd", "S", "Cd", "S", "Cd", "S", "S", "S", "S", "Zr", "Zr", "Zr", "Zn", "Zn", "Zn", "Zr", "Zr", "Zr", "Zn", "Zn", "Zn", "Zr", "Zr", "Zr", "Zn", "Zn", "Zn", "Zr", "Zr", "Zr", "Zn", "Zn", "Zn", "Zr", "Zr", "Zr"], "cartesian_positions_angstrom": [[-2.15, 7.557, -13.848], [2.273, 5.548, -13.811], [-1.932, 3.079, -13.519], [-0.749, 9.968, -12.921], [-0.33, 5.432, -12.832], [3.634, 7.492, -12.344], [-3.053, 5.27, -12.388], [0.942, 7.882, -12.067], [0.764, 3.014, -11.95], [-1.766, 7.543, -10.988], [-1.993, 3.566, -10.464], [2.259, 5.036, -10.429], [-0.426, 9.641, -10.328], [-0.271, 5.533, -10.176], [-3.581, 5.95, -10.19], [2.265, 7.788, -10.107], [2.087, 4.416, -7.85], [-2.09, 3.889, -7.816], [2.081, 6.945, -7.544], [-2.108, 6.407, -7.7], [0.097, 3.424, -6.608], [0.121, 0.859, -6.618], [-0.117, 10.174, -6.61], [-0.142, 7.611, -6.643], [0.0, 0.003, -4.214], [0.0, 11.004, -4.214], [0.0, 6.781, -4.214], [0.0, 4.226, -4.214], [2.085, 3.392, -3.01], [-2.085, 7.615, -3.01], [-2.085, 3.392, -3.01], [2.085, 7.615, -3.01], [-2.085, 6.781, -0.602], [-2.085, 4.226, -0.602], [2.085, 6.781, -0.602], [2.085, 4.226, -0.602], [0.0, 10.169, 0.602], [0.0, 7.615, 0.602], [0.0, 3.392, 0.602], [0.0, 0.837, 0.602], [0.0, 6.781, 3.01], [0.0, 4.226, 3.01], [0.0, 0.003, 3.01], [0.0, 11.004, 3.01], [-2.085, 3.392, 4.214], [2.085, 7.615, 4.214], [2.085, 3.392, 4.214], [-2.085, 7.615, 4.214], [1.99, 6.793, 6.616], [2.168, 4.243, 6.622], [-2.098, 6.796, 6.636], [-2.006, 4.259, 6.609], [0.096, 10.01, 7.568], [-0.056, 0.932, 7.651], [0.096, 3.533, 7.938], [-0.054, 7.54, 7.959], [-0.453, 0.739, 10.086], [1.664, 9.518, 10.105], [1.74, 5.559, 10.146], [-1.742, 5.696, 10.526], [-1.712, 9.378, 10.562], [0.09, 7.492, 10.786], [-0.088, 3.661, 10.996], [-0.044, 11.421, 11.06], [-2.752, 7.556, 12.028], [1.52, 9.586, 12.491], [1.489, 5.408, 12.522], [-1.292, 9.644, 13.181], [-1.322, 5.405, 13.152], [3.225, 7.483, 13.238], [0.422, 7.513, 13.825], [0.204, 11.89, 14.087], [0.212, 3.137, 14.042], [1.707, 5.287, 15.193], [1.753, 9.743, 15.149], [-2.465, 7.521, 15.088], [-0.963, 9.852, 16.003], [3.14, 7.528, 16.11], [-1.0, 5.198, 15.959], [0.332, 7.532, 16.916], [0.464, 12.102, 17.022], [0.536, 2.941, 17.035], [1.908, 5.354, 18.012], [1.861, 9.745, 17.913], [-2.267, 7.499, 18.282], [-0.843, 9.826, 18.88], [3.302, 7.625, 18.957], [-0.805, 5.151, 18.732]]}, "structure_relaxed_in_r2scan": {"lattice_angstrom": [[4.17, 6.778, 0.0], [-4.17, 6.778, 0.0], [2.621, -0.055, 33.756]], "species": ["Zn", "Zn", "Zn", "Zr", "Zr", "Zr", "Zn", "Zn", "Zn", "Zr", "Zr", "Zr", "S", "S", "S", "S", "S", "S", "Cd", "Cd", "Cd", "S", "Cd", "S", "Cd", "S", "Cd", "S", "Cd", "S", "Cd", "S", "Cd", "S", "Cd", "S", "Cd", "S", "Cd", "S", "Cd", "S", "Cd", "S", "Cd", "S", "Cd", "S", "Cd", "S", "Cd", "S", "Cd", "S", "Cd", "S", "Cd", "S", "S", "S", "S", "Zr", "Zr", "Zr", "Zn", "Zn", "Zn", "Zr", "Zr", "Zr", "Zn", "Zn", "Zn", "Zr", "Zr", "Zr", "Zn", "Zn", "Zn", "Zr", "Zr", "Zr", "Zn", "Zn", "Zn", "Zr", "Zr", "Zr"], "cartesian_positions_angstrom": [[-2.216, 7.469, -13.91], [2.276, 5.457, -13.757], [-1.941, 2.994, -13.57], [-0.727, 9.822, -12.933], [-0.412, 5.388, -12.882], [3.644, 7.479, -12.331], [-3.138, 5.209, -12.424], [0.946, 7.733, -12.081], [0.75, 3.005, -11.945], [-1.755, 7.519, -10.964], [-2.027, 3.511, -10.467], [2.236, 4.994, -10.45], [-0.461, 9.66, -10.331], [-0.299, 5.443, -10.252], [-3.606, 5.934, -10.24], [2.228, 7.741, -10.096], [2.087, 4.463, -7.838], [-2.08, 3.979, -7.854], [2.104, 6.983, -7.505], [-2.046, 6.572, -7.879], [0.08, 3.439, -6.633], [0.15, 0.885, -6.595], [-0.082, 10.218, -6.643], [-0.109, 7.662, -6.599], [0.0, 0.003, -4.214], [0.0, 11.004, -4.214], [0.0, 6.781, -4.214], [0.0, 4.226, -4.214], [2.085, 3.392, -3.01], [-2.085, 7.615, -3.01], [-2.085, 3.392, -3.01], [2.085, 7.615, -3.01], [-2.085, 6.781, -0.602], [-2.085, 4.226, -0.602], [2.085, 6.781, -0.602], [2.085, 4.226, -0.602], [0.0, 10.169, 0.602], [0.0, 7.615, 0.602], [0.0, 3.392, 0.602], [0.0, 0.837, 0.602], [0.0, 6.781, 3.01], [0.0, 4.226, 3.01], [0.0, 0.003, 3.01], [0.0, 11.004, 3.01], [-2.085, 3.392, 4.214], [2.085, 7.615, 4.214], [2.085, 3.392, 4.214], [-2.085, 7.615, 4.214], [1.996, 6.77, 6.623], [2.141, 4.23, 6.614], [-2.075, 6.786, 6.648], [-1.999, 4.254, 6.591], [0.092, 10.017, 7.522], [-0.046, 0.928, 7.59], [0.083, 3.531, 8.005], [-0.036, 7.56, 7.971], [-0.441, 0.784, 10.039], [1.649, 9.586, 10.14], [1.796, 5.622, 10.208], [-1.736, 5.741, 10.475], [-1.69, 9.438, 10.582], [0.085, 7.533, 10.805], [-0.152, 3.7, 11.005], [-0.029, 11.464, 11.141], [-2.781, 7.636, 11.972], [1.553, 9.564, 12.508], [1.438, 5.447, 12.529], [-1.27, 9.632, 13.203], [-1.367, 5.508, 13.112], [3.272, 7.445, 13.276], [0.452, 7.508, 13.892], [0.257, 11.858, 14.177], [0.196, 3.198, 13.95], [1.718, 5.223, 15.19], [1.806, 9.712, 15.175], [-2.433, 7.556, 15.112], [-0.9, 9.862, 16.037], [3.104, 7.452, 16.146], [-0.986, 5.172, 15.903], [0.291, 7.479, 16.932], [0.511, 12.126, 17.057], [0.531, 2.858, 16.995], [1.896, 5.332, 17.99], [1.799, 9.68, 17.927], [-2.249, 7.466, 18.407], [-0.877, 9.839, 18.91], [3.29, 7.588, 18.953], [-0.829, 5.054, 18.717]]}}, {"contact_face": "(100)", "contact_strains_percent": [2.0, 0.4], "area_angstrom2": 113.1, "formula": "Cd56S63Zn40Zr50", "electron_barrier_eV": 0.08, "hole_barrier_eV": 2.08, "interface_energy_J_per_m2": -0.79, "rough_electron_barriers_at_the_semiconductors_upper_and_lower_faces_from_the_field_in_its_middle_eV": [-0.05, 0.21], "depth_of_the_deepest_atom_whose_bonding_differs_from_the_bulks_angstrom": 4.3, "k_mesh": [4, 2, 1], "largest_force_eV_per_angstrom": 0.088, "relaxation_settled": true, "thickest_mixed_layer_angstrom": 0.0, "contact_atoms": 90, "contact_atoms_over_3.6_angstrom_from_the_semiconductors": 52, "structure_from_the_learned_potential": {"lattice_angstrom": [[0.0, 6.778, 0.0], [-16.681, 0.0, 0.0], [-1.205, 1.11, 41.024]], "species": ["Zr", "Zr", "Zr", "Zr", "Zr", "Zr", "Zr", "Zr", "Zr", "Zr", "Zn", "Zn", "Zn", "Zn", "Zn", "Zn", "Zn", "Zn", "Zn", "Zn", "Zr", "Zr", "Zr", "Zr", "Zr", "Zr", "Zr", "Zr", "Zr", "Zr", "S", "S", "S", "S", "S", "S", "S", "S", "Cd", "Cd", "S", "Cd", "S", "Cd", "Cd", "Cd", "Cd", "S", "S", "Cd", "Cd", "S", "S", "Cd", "Cd", "S", "S", "S", "Cd", "S", "Cd", "Cd", "Cd", "S", "Cd", "S", "Cd", "S", "Cd", "S", "Cd", "S", "Cd", "S", "Cd", "S", "Cd", "S", "Cd", "S", "Cd", "S", "Cd", "S", "Cd", "S", "Cd", "S", "Cd", "S", "Cd", "S", "Cd", "S", "Cd", "S", "Cd", "S", "Cd", "S", "Cd", "S", "Cd", "S", "Cd", "S", "Cd", "S", "Cd", "S", "Cd", "S", "Cd", "S", "Cd", "S", "Cd", "S", "Cd", "S", "Cd", "S", "Cd", "S", "Cd", "S", "Cd", "S", "S", "S", "S", "Cd", "Cd", "Cd", "Cd", "Cd", "Cd", "Cd", "Cd", "Cd", "S", "S", "S", "S", "S", "S", "S", "S", "S", "Zr", "Zr", "Zr", "Zr", "Zr", "Zr", "Zr", "Zr", "Zr", "Zr", "Zn", "Zn", "Zn", "Zn", "Zn", "Zn", "Zn", "Zn", "Zn", "Zn", "Zr", "Zr", "Zr", "Zr", "Zr", "Zr", "Zr", "Zr", "Zr", "Zr", "Zn", "Zn", "Zn", "Zn", "Zn", "Zn", "Zn", "Zn", "Zn", "Zn", "Zr", "Zr", "Zr", "Zr", "Zr", "Zr", "Zr", "Zr", "Zr", "Zr", "Zn", "Zn", "Zn", "Zn", "Zn", "Zn", "Zn", "Zn", "Zn", "Zn"], "cartesian_positions_angstrom": [[-6.254, 3.798, -18.151], [-6.305, 0.415, -18.118], [-2.907, 3.757, -18.085], [-12.996, 3.8, -18.033], [-16.245, 3.781, -18.013], [-2.824, 0.437, -18.067], [-9.672, 3.804, -18.023], [-9.738, 0.409, -17.979], [-16.184, 0.421, -17.893], [-13.003, 0.406, -17.875], [-4.576, 5.5, -16.699], [-7.91, 2.16, -16.607], [-7.901, 5.45, -16.59], [-4.654, 2.12, -16.566], [-1.227, 5.398, -16.477], [-11.392, 2.251, -16.36], [-11.386, 5.343, -16.35], [-1.199, 2.218, -16.355], [-14.627, 5.297, -16.255], [-14.593, 2.299, -16.25], [-3.047, 0.478, -14.936], [-9.493, 0.399, -14.853], [-6.184, 0.411, -14.868], [-3.088, 3.764, -14.804], [-6.167, 3.831, -14.815], [-12.947, 0.394, -14.684], [-16.382, 0.432, -14.675], [-9.505, 3.795, -14.673], [-16.397, 3.774, -14.326], [-12.911, 3.783, -14.127], [-1.466, 5.535, -13.987], [-11.119, 1.995, -13.781], [-7.806, 2.088, -13.826], [-11.137, 5.567, -13.76], [-14.671, 5.562, -13.69], [-7.848, 5.51, -13.78], [-14.658, 2.004, -13.652], [-4.604, 5.598, -13.608], [-1.604, 1.995, -12.76], [-4.54, 2.258, -12.571], [-0.122, 3.937, -11.503], [-0.049, 6.704, -11.524], [-12.58, 3.611, -11.447], [-8.522, 2.163, -10.972], [-12.411, 1.159, -10.882], [-4.195, 5.888, -10.936], [-10.112, 4.331, -10.612], [-6.101, 1.022, -10.432], [-10.202, 0.154, -10.403], [-14.607, 4.29, -10.192], [-2.386, 3.467, -10.222], [-2.234, 0.681, -10.24], [-14.593, 0.185, -10.186], [-5.379, 3.484, -10.029], [-6.255, 0.102, -7.946], [-2.108, 4.178, -7.811], [-10.436, 4.144, -7.909], [-6.288, 4.298, -7.831], [-10.363, 6.7, -7.829], [-14.603, 4.124, -7.695], [-2.107, 6.742, -7.762], [-14.573, 6.71, -7.632], [-8.408, 3.402, -6.636], [-8.303, 0.842, -6.652], [-4.223, 3.406, -6.586], [-4.197, 0.849, -6.638], [-16.714, 3.342, -6.586], [-16.712, 0.802, -6.611], [-12.436, 3.372, -6.605], [-12.436, 0.811, -6.632], [-4.17, 0.003, -4.214], [-4.17, 4.226, -4.214], [-16.681, 0.003, -4.214], [-16.681, 4.226, -4.214], [-12.511, 0.003, -4.214], [-12.511, 4.226, -4.214], [-8.341, 0.003, -4.214], [-8.341, 4.226, -4.214], [-6.256, 3.392, -3.01], [-6.256, 0.837, -3.01], [-2.085, 3.392, -3.01], [-2.085, 0.837, -3.01], [-14.596, 3.392, -3.01], [-14.596, 0.837, -3.01], [-10.426, 3.392, -3.01], [-10.426, 0.837, -3.01], [-2.085, 0.003, -0.602], [-2.085, 4.226, -0.602], [-14.596, 0.003, -0.602], [-14.596, 4.226, -0.602], [-10.426, 0.003, -0.602], [-10.426, 4.226, -0.602], [-6.256, 0.003, -0.602], [-6.256, 4.226, -0.602], [-4.17, 3.392, 0.602], [-4.17, 0.837, 0.602], [-16.681, 3.392, 0.602], [-16.681, 0.837, 0.602], [-12.511, 3.392, 0.602], [-12.511, 0.837, 0.602], [-8.341, 3.392, 0.602], [-8.341, 0.837, 0.602], [-16.681, 0.003, 3.01], [-16.681, 4.226, 3.01], [-12.511, 0.003, 3.01], [-12.511, 4.226, 3.01], [-8.341, 0.003, 3.01], [-8.341, 4.226, 3.01], [-4.17, 0.003, 3.01], [-4.17, 4.226, 3.01], [-2.085, 3.392, 4.214], [-2.085, 0.837, 4.214], [-14.596, 3.392, 4.214], [-14.596, 0.837, 4.214], [-10.426, 3.392, 4.214], [-10.426, 0.837, 4.214], [-6.256, 3.392, 4.214], [-6.256, 0.837, 4.214], [-14.66, -0.028, 6.585], [-14.677, 4.18, 6.656], [-10.359, 0.043, 6.622], [-10.312, 4.245, 6.67], [-6.222, 0.055, 6.622], [-6.207, 4.261, 6.554], [-2.104, -0.016, 6.582], [-2.021, 4.173, 6.657], [-12.476, 3.191, 7.181], [-4.132, 0.908, 7.889], [-8.33, 0.923, 7.916], [-0.034, 0.718, 7.974], [-12.555, 0.795, 7.869], [-4.113, 3.498, 7.953], [-0.041, 3.331, 8.09], [-8.206, 3.499, 8.06], [-3.846, 5.864, 9.643], [-8.317, 5.869, 9.678], [-0.221, 5.657, 9.764], [-6.075, 4.207, 9.911], [-13.902, 1.402, 9.96], [-15.923, 3.198, 10.906], [-2.424, 6.524, 11.769], [-2.436, 3.135, 11.934], [-9.116, 6.59, 12.065], [-5.768, 6.567, 12.173], [-12.524, 6.626, 12.211], [-15.884, 6.542, 12.217], [-9.11, 3.202, 12.263], [-12.459, 3.261, 12.253], [-5.778, 3.166, 12.312], [-14.326, 1.627, 12.987], [-3.986, 4.881, 13.114], [-4.0, 1.447, 13.14], [-0.84, 4.814, 13.139], [-10.805, 1.499, 13.175], [-0.905, 1.46, 13.193], [-10.802, 4.95, 13.224], [-7.446, 4.912, 13.266], [-7.444, 1.464, 13.268], [-14.201, 4.913, 13.244], [-15.877, 3.173, 14.798], [-12.604, 6.706, 14.897], [-12.533, 3.134, 14.897], [-5.69, 3.214, 14.99], [-5.696, 6.561, 14.99], [-9.169, 3.198, 14.993], [-2.447, 6.545, 14.979], [-15.837, 6.638, 14.948], [-2.494, 3.212, 15.026], [-9.162, 6.613, 15.061], [-10.91, 4.914, 16.448], [-14.171, 4.89, 16.452], [-7.466, 4.893, 16.498], [-7.428, 1.517, 16.494], [-14.216, 1.557, 16.474], [-0.748, 4.882, 16.476], [-10.849, 1.514, 16.493], [-4.097, 1.487, 16.534], [-0.816, 1.524, 16.513], [-4.097, 4.895, 16.573], [-2.412, 6.583, 18.142], [-15.798, 6.623, 18.107], [-12.543, 6.638, 18.09], [-9.19, 6.595, 18.07], [-5.795, 6.59, 18.154], [-2.425, 3.214, 18.157], [-15.81, 3.192, 18.141], [-12.52, 3.184, 18.114], [-9.198, 3.218, 18.086], [-5.785, 3.207, 18.161], [-0.753, 4.911, 19.729], [-14.155, 4.91, 19.71], [-10.866, 4.916, 19.708], [-7.51, 4.906, 19.716], [-4.104, 4.907, 19.777], [-0.767, 1.506, 19.782], [-14.156, 1.512, 19.788], [-10.854, 1.512, 19.762], [-7.524, 1.508, 19.707], [-4.093, 1.507, 19.746], [-2.382, 6.603, 21.391], [-15.808, 6.607, 21.392], [-12.548, 6.598, 21.388], [-9.223, 6.604, 21.369], [-5.784, 6.637, 21.347], [-2.368, 3.208, 21.358], [-15.8, 3.207, 21.376], [-12.545, 3.222, 21.382], [-9.229, 3.218, 21.357], [-5.802, 3.175, 21.31]]}, "structure_relaxed_in_r2scan": {"lattice_angstrom": [[0.0, 6.778, 0.0], [-16.681, 0.0, 0.0], [-1.213, 1.102, 41.132]], "species": ["Zr", "Zr", "Zr", "Zr", "Zr", "Zr", "Zr", "Zr", "Zr", "Zr", "Zn", "Zn", "Zn", "Zn", "Zn", "Zn", "Zn", "Zn", "Zn", "Zn", "Zr", "Zr", "Zr", "Zr", "Zr", "Zr", "Zr", "Zr", "Zr", "Zr", "S", "S", "S", "S", "S", "S", "S", "S", "Cd", "Cd", "S", "Cd", "S", "Cd", "Cd", "Cd", "Cd", "S", "S", "Cd", "Cd", "S", "S", "Cd", "Cd", "S", "S", "S", "Cd", "S", "Cd", "Cd", "Cd", "S", "Cd", "S", "Cd", "S", "Cd", "S", "Cd", "S", "Cd", "S", "Cd", "S", "Cd", "S", "Cd", "S", "Cd", "S", "Cd", "S", "Cd", "S", "Cd", "S", "Cd", "S", "Cd", "S", "Cd", "S", "Cd", "S", "Cd", "S", "Cd", "S", "Cd", "S", "Cd", "S", "Cd", "S", "Cd", "S", "Cd", "S", "Cd", "S", "Cd", "S", "Cd", "S", "Cd", "S", "Cd", "S", "Cd", "S", "Cd", "S", "Cd", "S", "Cd", "S", "S", "S", "S", "Cd", "Cd", "Cd", "Cd", "Cd", "Cd", "Cd", "Cd", "Cd", "S", "S", "S", "S", "S", "S", "S", "S", "S", "Zr", "Zr", "Zr", "Zr", "Zr", "Zr", "Zr", "Zr", "Zr", "Zr", "Zn", "Zn", "Zn", "Zn", "Zn", "Zn", "Zn", "Zn", "Zn", "Zn", "Zr", "Zr", "Zr", "Zr", "Zr", "Zr", "Zr", "Zr", "Zr", "Zr", "Zn", "Zn", "Zn", "Zn", "Zn", "Zn", "Zn", "Zn", "Zn", "Zn", "Zr", "Zr", "Zr", "Zr", "Zr", "Zr", "Zr", "Zr", "Zr", "Zr", "Zn", "Zn", "Zn", "Zn", "Zn", "Zn", "Zn", "Zn", "Zn", "Zn"], "cartesian_positions_angstrom": [[-6.225, 3.83, -18.202], [-6.247, 0.436, -18.185], [-2.905, 3.785, -18.155], [-12.984, 3.818, -18.042], [-16.272, 3.826, -18.052], [-2.834, 0.477, -18.111], [-9.596, 3.823, -18.025], [-9.682, 0.431, -17.997], [-16.225, 0.448, -17.951], [-13.013, 0.417, -17.91], [-4.56, 5.526, -16.662], [-7.828, 2.149, -16.653], [-7.831, 5.502, -16.631], [-4.658, 2.146, -16.56], [-1.283, 5.434, -16.514], [-11.349, 2.239, -16.456], [-11.349, 5.391, -16.442], [-1.219, 2.244, -16.343], [-14.624, 5.333, -16.328], [-14.635, 2.287, -16.348], [-3.057, 0.513, -14.886], [-9.475, 0.41, -14.879], [-6.156, 0.406, -14.856], [-3.131, 3.84, -14.82], [-6.158, 3.852, -14.78], [-12.926, 0.43, -14.737], [-16.361, 0.425, -14.67], [-9.469, 3.806, -14.77], [-16.35, 3.829, -14.405], [-12.91, 3.788, -14.228], [-1.462, 5.537, -14.01], [-11.101, 2.018, -13.847], [-7.79, 2.095, -13.836], [-11.132, 5.573, -13.814], [-14.621, 5.588, -13.735], [-7.865, 5.512, -13.783], [-14.654, 2.029, -13.711], [-4.612, 5.664, -13.478], [-1.549, 2.048, -12.787], [-4.493, 2.384, -12.548], [-0.086, 3.998, -11.541], [-0.074, 6.768, -11.502], [-12.544, 3.632, -11.495], [-8.466, 2.118, -10.94], [-12.38, 1.184, -10.908], [-4.26, 5.898, -10.884], [-10.066, 4.305, -10.581], [-6.148, 0.962, -10.341], [-10.181, 0.148, -10.399], [-14.586, 4.303, -10.244], [-2.454, 3.408, -10.291], [-2.275, 0.622, -10.167], [-14.554, 0.195, -10.185], [-5.598, 3.508, -10.12], [-6.273, 0.086, -7.905], [-2.113, 4.136, -7.846], [-10.45, 4.165, -7.889], [-6.277, 4.286, -7.794], [-10.376, 6.717, -7.83], [-14.619, 4.139, -7.719], [-2.114, 6.693, -7.743], [-14.58, 6.721, -7.652], [-8.399, 3.412, -6.645], [-8.33, 0.853, -6.628], [-4.207, 3.389, -6.599], [-4.2, 0.836, -6.61], [-16.732, 3.338, -6.602], [-16.712, 0.794, -6.604], [-12.466, 3.376, -6.618], [-12.45, 0.82, -6.624], [-4.17, 0.003, -4.214], [-4.17, 4.226, -4.214], [-16.681, 0.003, -4.214], [-16.681, 4.226, -4.214], [-12.511, 0.003, -4.214], [-12.511, 4.226, -4.214], [-8.341, 0.003, -4.214], [-8.341, 4.226, -4.214], [-6.256, 3.392, -3.01], [-6.256, 0.837, -3.01], [-2.085, 3.392, -3.01], [-2.085, 0.837, -3.01], [-14.596, 3.392, -3.01], [-14.596, 0.837, -3.01], [-10.426, 3.392, -3.01], [-10.426, 0.837, -3.01], [-2.085, 0.003, -0.602], [-2.085, 4.226, -0.602], [-14.596, 0.003, -0.602], [-14.596, 4.226, -0.602], [-10.426, 0.003, -0.602], [-10.426, 4.226, -0.602], [-6.256, 0.003, -0.602], [-6.256, 4.226, -0.602], [-4.17, 3.392, 0.602], [-4.17, 0.837, 0.602], [-16.681, 3.392, 0.602], [-16.681, 0.837, 0.602], [-12.511, 3.392, 0.602], [-12.511, 0.837, 0.602], [-8.341, 3.392, 0.602], [-8.341, 0.837, 0.602], [-16.681, 0.003, 3.01], [-16.681, 4.226, 3.01], [-12.511, 0.003, 3.01], [-12.511, 4.226, 3.01], [-8.341, 0.003, 3.01], [-8.341, 4.226, 3.01], [-4.17, 0.003, 3.01], [-4.17, 4.226, 3.01], [-2.085, 3.392, 4.214], [-2.085, 0.837, 4.214], [-14.596, 3.392, 4.214], [-14.596, 0.837, 4.214], [-10.426, 3.392, 4.214], [-10.426, 0.837, 4.214], [-6.256, 3.392, 4.214], [-6.256, 0.837, 4.214], [-14.62, -0.039, 6.576], [-14.63, 4.186, 6.614], [-10.298, 0.023, 6.631], [-10.305, 4.226, 6.643], [-6.203, 0.05, 6.646], [-6.248, 4.259, 6.533], [-2.088, 0.006, 6.622], [-2.012, 4.176, 6.626], [-12.46, 3.175, 7.169], [-4.142, 0.843, 7.911], [-8.299, 0.849, 7.967], [0.052, 0.7, 7.925], [-12.504, 0.776, 7.825], [-4.15, 3.392, 7.792], [0.018, 3.296, 8.076], [-8.209, 3.424, 8.066], [-3.42, 5.658, 9.666], [-8.331, 5.699, 9.74], [-0.67, 5.568, 9.671], [-5.886, 4.275, 9.924], [-13.988, 1.384, 9.855], [-15.926, 3.288, 10.848], [-2.503, 6.574, 12.288], [-2.436, 3.172, 12.338], [-9.151, 6.606, 12.086], [-5.817, 6.616, 12.275], [-12.496, 6.62, 12.215], [-15.92, 6.523, 12.01], [-9.158, 3.225, 12.285], [-12.516, 3.311, 12.3], [-5.823, 3.164, 12.323], [-14.321, 1.594, 12.867], [-4.128, 4.892, 13.287], [-4.144, 1.488, 13.332], [-0.762, 4.865, 13.274], [-10.845, 1.533, 13.184], [-0.767, 1.457, 13.254], [-10.822, 4.95, 13.267], [-7.495, 4.924, 13.256], [-7.51, 1.492, 13.314], [-14.234, 4.973, 13.222], [-15.72, 3.133, 14.842], [-12.619, 6.719, 14.93], [-12.608, 3.143, 14.93], [-5.847, 3.258, 15.095], [-5.824, 6.575, 15.1], [-9.176, 3.258, 15.062], [-2.416, 6.594, 15.052], [-15.711, 6.715, 15.023], [-2.417, 3.23, 15.063], [-9.186, 6.606, 15.065], [-10.948, 4.921, 16.5], [-14.144, 4.914, 16.516], [-7.527, 4.926, 16.603], [-7.499, 1.534, 16.569], [-14.138, 1.553, 16.614], [-0.674, 4.914, 16.502], [-10.865, 1.546, 16.494], [-4.133, 1.534, 16.534], [-0.766, 1.546, 16.552], [-4.104, 4.91, 16.55], [-2.408, 6.598, 18.136], [-15.778, 6.64, 18.189], [-12.506, 6.64, 18.21], [-9.251, 6.614, 18.15], [-5.785, 6.606, 18.179], [-2.402, 3.248, 18.143], [-15.786, 3.212, 18.202], [-12.494, 3.213, 18.232], [-9.24, 3.237, 18.176], [-5.806, 3.242, 18.188], [-0.768, 4.926, 19.767], [-14.157, 4.926, 19.801], [-10.851, 4.929, 19.829], [-7.499, 4.937, 19.786], [-4.096, 4.924, 19.773], [-0.777, 1.531, 19.81], [-14.163, 1.535, 19.893], [-10.859, 1.529, 19.84], [-7.503, 1.526, 19.74], [-4.081, 1.541, 19.739], [-2.415, 6.63, 21.408], [-15.839, 6.615, 21.451], [-12.526, 6.604, 21.483], [-9.195, 6.639, 21.423], [-5.74, 6.663, 21.374], [-2.389, 3.224, 21.4], [-15.831, 3.232, 21.443], [-12.526, 3.242, 21.481], [-9.188, 3.21, 21.418], [-5.779, 3.19, 21.338]]}}, {"contact_face": "(100)", "contact_strains_percent": [2.0, -5.9], "area_angstrom2": 84.8, "formula": "Cd39S45Zn32Zr39", "electron_barrier_eV": 0.23, "hole_barrier_eV": 1.94, "interface_energy_J_per_m2": -0.77, "rough_electron_barriers_at_the_semiconductors_upper_and_lower_faces_from_the_field_in_its_middle_eV": [0.17, 0.28], "depth_of_the_deepest_atom_whose_bonding_differs_from_the_bulks_angstrom": 4.0, "k_mesh": [4, 2, 1], "largest_force_eV_per_angstrom": 0.112, "relaxation_settled": true, "thickest_mixed_layer_angstrom": 0.7, "contact_atoms": 71, "contact_atoms_over_3.6_angstrom_from_the_semiconductors": 43, "structure_from_the_learned_potential": {"lattice_angstrom": [[0.0, 6.778, 0.0], [-12.511, 0.0, 0.0], [5.262, -1.298, 40.134]], "species": ["Zn", "Zn", "Zn", "Zn", "Zn", "Zn", "Zn", "Zn", "Zr", "Cd", "Zr", "Zr", "Zr", "Zr", "Zr", "Zr", "S", "S", "S", "S", "S", "S", "S", "Cd", "Cd", "Cd", "Cd", "Cd", "Cd", "S", "S", "S", "Cd", "S", "Cd", "S", "Cd", "S", "Cd", "S", "Cd", "S", "Cd", "S", "Cd", "S", "Cd", "S", "Cd", "S", "Cd", "S", "Cd", "S", "Cd", "S", "Cd", "S", "Cd", "S", "Cd", "S", "Cd", "S", "Cd", "S", "Cd", "S", "Cd", "S", "Cd", "S", "Cd", "S", "Cd", "S", "Cd", "S", "Cd", "S", "Cd", "S", "S", "S", "Cd", "Cd", "Cd", "Cd", "Cd", "Cd", "S", "Cd", "S", "S", "S", "S", "Zr", "Zr", "S", "S", "S", "Zr", "Zr", "Zr", "Zr", "Zr", "Zr", "Zn", "Zn", "Zn", "Zn", "Zn", "Zn", "Zn", "Zn", "Zr", "Zr", "Zr", "Zr", "Zr", "Zr", "Zr", "Zr", "Zn", "Zn", "Zn", "Zn", "Zn", "Zn", "Zn", "Zn", "Zr", "Zr", "Zr", "Zr", "Zr", "Zr", "Zr", "Zr", "Zn", "Zn", "Zn", "Zn", "Zn", "Zn", "Zn", "Zn", "Zr", "Zr", "Zr", "Zr", "Zr", "Zr", "Zr", "Zr"], "cartesian_positions_angstrom": [[-11.341, 6.344, -14.419], [-11.319, 2.65, -14.372], [-5.196, 6.302, -14.32], [-5.118, 2.663, -14.294], [-1.935, 6.365, -14.398], [-2.021, 2.579, -14.321], [-8.127, 6.313, -14.269], [-8.122, 2.676, -14.224], [-0.518, 4.523, -12.894], [-3.355, 4.544, -12.788], [-9.798, 4.558, -12.565], [-0.513, 1.055, -12.453], [-3.518, 0.85, -12.399], [-6.475, 4.572, -12.381], [-6.564, 1.0, -12.125], [-9.822, 1.017, -12.273], [-8.207, 2.868, -11.49], [-11.489, 2.883, -11.711], [-4.865, 2.8, -11.427], [-8.231, 6.077, -11.151], [-11.554, 6.058, -11.407], [-4.961, 6.097, -10.933], [-1.942, 1.075, -10.355], [-1.934, 3.816, -10.328], [-10.25, 2.241, -9.394], [-6.435, 2.315, -9.31], [-10.376, 6.732, -7.942], [-2.066, 0.049, -7.907], [-6.23, 6.714, -8.059], [-2.094, 4.261, -7.855], [-10.427, 4.212, -7.831], [-6.296, 4.227, -7.732], [-8.391, 3.322, -6.539], [-8.303, 0.759, -6.609], [-4.154, 3.363, -6.603], [-4.159, 0.802, -6.679], [-12.535, 3.382, -6.614], [-12.494, 0.812, -6.656], [-4.17, 0.003, -4.214], [-4.17, 4.226, -4.214], [-12.511, 0.003, -4.214], [-12.511, 4.226, -4.214], [-8.341, 0.003, -4.214], [-8.341, 4.226, -4.214], [-6.256, 3.392, -3.01], [-6.256, 0.837, -3.01], [-2.085, 3.392, -3.01], [-2.085, 0.837, -3.01], [-10.426, 3.392, -3.01], [-10.426, 0.837, -3.01], [-2.085, 0.003, -0.602], [-2.085, 4.226, -0.602], [-10.426, 0.003, -0.602], [-10.426, 4.226, -0.602], [-6.256, 0.003, -0.602], [-6.256, 4.226, -0.602], [-4.17, 3.392, 0.602], [-4.17, 0.837, 0.602], [-12.511, 3.392, 0.602], [-12.511, 0.837, 0.602], [-8.341, 3.392, 0.602], [-8.341, 0.837, 0.602], [-12.511, 0.003, 3.01], [-12.511, 4.226, 3.01], [-8.341, 0.003, 3.01], [-8.341, 4.226, 3.01], [-4.17, 0.003, 3.01], [-4.17, 4.226, 3.01], [-2.085, 3.392, 4.214], [-2.085, 0.837, 4.214], [-10.426, 3.392, 4.214], [-10.426, 0.837, 4.214], [-6.256, 3.392, 4.214], [-6.256, 0.837, 4.214], [-10.364, 0.022, 6.629], [-10.281, 4.216, 6.666], [-6.279, 0.003, 6.592], [-6.285, 4.215, 6.578], [-2.224, -0.018, 6.598], [-2.199, 4.185, 6.658], [0.011, 3.359, 7.441], [-0.063, 0.803, 7.689], [-8.302, 0.88, 7.908], [-4.232, 0.813, 7.939], [-4.328, 3.363, 8.041], [-8.187, 3.452, 8.178], [-4.38, 5.623, 9.609], [-8.268, 5.83, 9.723], [-11.942, 1.781, 9.972], [-11.824, 4.487, 10.17], [-10.581, 6.57, 10.703], [-6.559, 3.573, 10.777], [-6.21, 6.67, 11.54], [-2.946, 6.632, 11.639], [-2.977, 3.202, 11.784], [-0.054, 1.566, 12.767], [-4.577, 1.539, 12.738], [-4.544, 4.915, 12.764], [-0.06, 4.813, 12.83], [-8.968, 1.6, 12.891], [-8.97, 4.787, 12.905], [-10.748, 6.584, 13.357], [-10.788, 3.183, 13.747], [-7.345, 6.583, 13.778], [-1.685, 6.587, 13.78], [-7.231, 3.202, 13.925], [-1.747, 3.186, 13.948], [-3.208, 1.351, 15.433], [-3.194, 5.036, 15.441], [-5.84, 1.36, 15.458], [-5.837, 5.036, 15.461], [-9.186, 1.411, 15.448], [-9.19, 4.976, 15.457], [-12.316, 5.007, 15.48], [-12.314, 1.378, 15.475], [-7.602, 6.584, 17.226], [-4.514, 6.582, 17.397], [-1.424, 6.584, 17.2], [-10.736, 6.581, 17.22], [-7.614, 3.193, 17.137], [-4.503, 3.193, 17.123], [-1.399, 3.19, 17.132], [-10.762, 3.191, 17.092], [-9.186, 1.53, 18.909], [-6.096, 1.557, 18.964], [-2.92, 1.548, 18.947], [-12.336, 1.513, 18.879], [-9.185, 4.862, 18.906], [-6.098, 4.836, 18.962], [-2.915, 4.843, 18.943], [-12.339, 4.877, 18.875], [-7.64, 6.584, 20.667], [-4.486, 6.581, 20.694], [-1.367, 6.582, 20.66], [-10.781, 6.582, 20.62], [-7.646, 3.196, 20.686], [-4.5, 3.2, 20.657], [-1.362, 3.193, 20.636], [-10.772, 3.2, 20.596], [-9.284, 1.551, 22.358], [-6.007, 1.534, 22.386], [-2.935, 1.569, 22.38], [-12.315, 1.588, 22.367], [-9.265, 4.847, 22.366], [-6.013, 4.864, 22.404], [-2.93, 4.828, 22.389], [-12.332, 4.805, 22.37], [-7.652, 6.608, 23.975], [-4.434, 6.601, 24.085], [-1.375, 6.6, 24.033], [-10.83, 6.579, 24.003], [-7.633, 3.177, 24.081], [-4.478, 3.188, 24.242], [-1.394, 3.175, 24.216], [-10.776, 3.196, 24.247]]}, "structure_relaxed_in_r2scan": {"lattice_angstrom": [[0.0, 6.778, 0.0], [-12.511, 0.0, 0.0], [5.289, -1.311, 40.139]], "species": ["Zn", "Zn", "Zn", "Zn", "Zn", "Zn", "Zn", "Zn", "Zr", "Cd", "Zr", "Zr", "Zr", "Zr", "Zr", "Zr", "S", "S", "S", "S", "S", "S", "S", "Cd", "Cd", "Cd", "Cd", "Cd", "Cd", "S", "S", "S", "Cd", "S", "Cd", "S", "Cd", "S", "Cd", "S", "Cd", "S", "Cd", "S", "Cd", "S", "Cd", "S", "Cd", "S", "Cd", "S", "Cd", "S", "Cd", "S", "Cd", "S", "Cd", "S", "Cd", "S", "Cd", "S", "Cd", "S", "Cd", "S", "Cd", "S", "Cd", "S", "Cd", "S", "Cd", "S", "Cd", "S", "Cd", "S", "Cd", "S", "S", "S", "Cd", "Cd", "Cd", "Cd", "Cd", "Cd", "S", "Cd", "S", "S", "S", "S", "Zr", "Zr", "S", "S", "S", "Zr", "Zr", "Zr", "Zr", "Zr", "Zr", "Zn", "Zn", "Zn", "Zn", "Zn", "Zn", "Zn", "Zn", "Zr", "Zr", "Zr", "Zr", "Zr", "Zr", "Zr", "Zr", "Zn", "Zn", "Zn", "Zn", "Zn", "Zn", "Zn", "Zn", "Zr", "Zr", "Zr", "Zr", "Zr", "Zr", "Zr", "Zr", "Zn", "Zn", "Zn", "Zn", "Zn", "Zn", "Zn", "Zn", "Zr", "Zr", "Zr", "Zr", "Zr", "Zr", "Zr", "Zr"], "cartesian_positions_angstrom": [[-11.356, 6.358, -14.453], [-11.348, 2.642, -14.434], [-5.208, 6.333, -14.355], [-5.126, 2.686, -14.344], [-1.997, 6.343, -14.402], [-2.091, 2.619, -14.318], [-8.106, 6.333, -14.315], [-8.101, 2.663, -14.276], [-0.537, 4.495, -12.953], [-3.371, 4.587, -12.819], [-9.791, 4.526, -12.626], [-0.605, 1.084, -12.445], [-3.536, 0.907, -12.46], [-6.442, 4.605, -12.422], [-6.499, 1.022, -12.156], [-9.838, 1.071, -12.345], [-8.169, 2.881, -11.519], [-11.503, 2.893, -11.738], [-4.86, 2.841, -11.414], [-8.231, 6.102, -11.332], [-11.532, 6.072, -11.639], [-4.933, 6.103, -10.953], [-1.964, 1.063, -10.338], [-1.895, 3.864, -10.362], [-10.199, 2.156, -9.421], [-6.457, 2.32, -9.323], [-10.355, 6.708, -7.848], [-2.065, 0.052, -7.92], [-6.183, 6.705, -8.11], [-2.089, 4.263, -7.855], [-10.425, 4.183, -7.873], [-6.294, 4.222, -7.723], [-8.398, 3.324, -6.544], [-8.266, 0.771, -6.599], [-4.142, 3.362, -6.611], [-4.149, 0.806, -6.664], [-12.531, 3.388, -6.623], [-12.491, 0.819, -6.647], [-4.17, 0.003, -4.214], [-4.17, 4.226, -4.214], [-12.511, 0.003, -4.214], [-12.511, 4.226, -4.214], [-8.341, 0.003, -4.214], [-8.341, 4.226, -4.214], [-6.256, 3.392, -3.01], [-6.256, 0.837, -3.01], [-2.085, 3.392, -3.01], [-2.085, 0.837, -3.01], [-10.426, 3.392, -3.01], [-10.426, 0.837, -3.01], [-2.085, 0.003, -0.602], [-2.085, 4.226, -0.602], [-10.426, 0.003, -0.602], [-10.426, 4.226, -0.602], [-6.256, 0.003, -0.602], [-6.256, 4.226, -0.602], [-4.17, 3.392, 0.602], [-4.17, 0.837, 0.602], [-12.511, 3.392, 0.602], [-12.511, 0.837, 0.602], [-8.341, 3.392, 0.602], [-8.341, 0.837, 0.602], [-12.511, 0.003, 3.01], [-12.511, 4.226, 3.01], [-8.341, 0.003, 3.01], [-8.341, 4.226, 3.01], [-4.17, 0.003, 3.01], [-4.17, 4.226, 3.01], [-2.085, 3.392, 4.214], [-2.085, 0.837, 4.214], [-10.426, 3.392, 4.214], [-10.426, 0.837, 4.214], [-6.256, 3.392, 4.214], [-6.256, 0.837, 4.214], [-10.338, 0.021, 6.625], [-10.28, 4.217, 6.66], [-6.263, 0.006, 6.608], [-6.288, 4.224, 6.567], [-2.239, -0.01, 6.603], [-2.203, 4.197, 6.654], [0.002, 3.346, 7.422], [-0.049, 0.782, 7.647], [-8.291, 0.856, 7.929], [-4.226, 0.821, 7.959], [-4.329, 3.39, 8.074], [-8.183, 3.436, 8.155], [-4.37, 5.638, 9.659], [-8.322, 5.773, 9.765], [-11.956, 1.792, 9.943], [-11.822, 4.504, 10.149], [-10.614, 6.604, 10.721], [-6.44, 3.595, 10.781], [-6.152, 6.659, 11.628], [-2.971, 6.658, 11.745], [-3.036, 3.248, 11.838], [-0.019, 1.585, 12.811], [-4.562, 1.567, 12.829], [-4.544, 4.945, 12.921], [-0.025, 4.83, 12.856], [-8.988, 1.6, 12.868], [-8.993, 4.821, 12.866], [-10.744, 6.597, 13.447], [-10.761, 3.203, 13.752], [-7.402, 6.598, 13.834], [-1.617, 6.6, 13.83], [-7.302, 3.209, 13.876], [-1.694, 3.202, 13.945], [-3.16, 1.397, 15.42], [-3.116, 4.994, 15.463], [-5.894, 1.428, 15.422], [-5.931, 4.967, 15.464], [-9.184, 1.445, 15.514], [-9.175, 4.955, 15.523], [-12.337, 4.981, 15.554], [-12.325, 1.421, 15.543], [-7.588, 6.595, 17.221], [-4.531, 6.592, 17.212], [-1.44, 6.599, 17.233], [-10.736, 6.59, 17.203], [-7.599, 3.189, 17.142], [-4.506, 3.193, 17.065], [-1.421, 3.189, 17.158], [-10.756, 3.201, 17.128], [-9.17, 1.519, 18.919], [-6.042, 1.54, 18.932], [-2.999, 1.538, 18.931], [-12.331, 1.509, 18.894], [-9.164, 4.879, 18.906], [-6.046, 4.858, 18.916], [-2.994, 4.861, 18.913], [-12.338, 4.889, 18.879], [-7.626, 6.585, 20.648], [-4.499, 6.582, 20.663], [-1.387, 6.581, 20.634], [-10.777, 6.582, 20.604], [-7.62, 3.203, 20.635], [-4.526, 3.208, 20.677], [-1.386, 3.204, 20.577], [-10.752, 3.206, 20.573], [-9.255, 1.552, 22.331], [-6.032, 1.505, 22.382], [-2.926, 1.581, 22.333], [-12.322, 1.612, 22.306], [-9.24, 4.841, 22.346], [-6.041, 4.886, 22.405], [-2.92, 4.82, 22.356], [-12.335, 4.787, 22.324], [-7.683, 6.594, 24.009], [-4.411, 6.596, 24.059], [-1.351, 6.614, 23.976], [-10.824, 6.59, 23.974], [-7.643, 3.169, 24.053], [-4.477, 3.185, 24.221], [-1.397, 3.183, 24.173], [-10.782, 3.194, 24.194]]}}], "notes_on_the_results": {"notes": ["in cells 1, 2 and 3 the two interfaces together are rich in the semiconductor's anions, as the search could choose among a face's endings and add atoms; a real contact with fewer to draw on could have another barrier", "at electron barriers under 0.18 eV the Fermi level is inside r²SCAN's own conduction band, whose electrons may hold the barrier up", "a negative interface energy may mean that the two crystals gain by reacting, or may come from where a free chemical potential was put in its range. The barrier is that of the arrangements found, and another search could give a different one", "the search could add or remove atoms at the chemical potentials given, as if from a reservoir, and the interface energy includes what that gained; had the two crystals been their only source, with pure elements left over, the same cells would give −0.08 J/m², or less if those elements reacted in turn", "the calculated gap is 0.2 to 0.4 eV narrower than the measured one"]}, "run_times": ["structure search with the learned potential PET-MAD, 3 runs (88 to 209 atoms): 543 to 1,059 s each on 16 vCPUs (AMD EPYC).", "r²SCAN relaxation in our DFT code, 2 runs (88 to 155 atoms): 88 to 373 s each on 16 vCPUs (AMD EPYC).", "r²SCAN single point in our DFT code (88 atoms): 481 s on 16 vCPUs (Intel Xeon).", "r²SCAN relaxation in our DFT code (209 atoms): 700 s on 60 vCPUs (AMD EPYC).", "r²SCAN single point in our DFT code (209 atoms): 340 s on 60 vCPUs (Intel Xeon).", "r²SCAN single point in our DFT code (155 atoms): 191 s on 16 vCPUs (Intel Xeon)."]}